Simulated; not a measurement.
{"formula": "CaMg3Sn2", "space_group": "C2/m", "property": "Mössbauer parameters", "of": {"nucleus": "119Sn"}, "method": {"name": "r²SCAN", "program": "dft", "known_error": "In our tests its isomer shifts missed 27 measured ones by 0.12 mm/s on average, and its splittings were typically a quarter off, and too large for tin(II)."}, "notes": ["The parameters are for atoms at rest. Velocities are for the γ ray of 23.87 keV. The splitting has the sign of eQVzz, for the excited level's tabulated quadrupole moment Q of −132 mb (Stone, IAEA, INDC(NDS)-0833, 2021). A site's number counts its element's sites in the structure's order.", "The isomer shift is against CaSnO₃ or SnO₂, from the density at the nucleus by a straight line that is fitted to the measured shifts of 27 sites. How well it ranks similar crystals hasn't been tested.", "Spin–orbit coupling is left out, which can move the gradients at and beside Sn. In our tests it moved some heavy elements' by next to nothing, and Bi's in Bi₂Se₃ by over half."], "values": {"sites": {"Sn1": {"isomer_shift_mm_per_s": 1.96, "quadrupole_splitting_mm_per_s": -0.44, "Vzz_1e21_V_per_m2": 5.35, "asymmetry": 0.04, "Vzz_axis": "at 27° to its shortest bond (to Mg)"}, "Sn2": {"isomer_shift_mm_per_s": 1.95, "quadrupole_splitting_mm_per_s": -1.32, "Vzz_1e21_V_per_m2": 15.8, "asymmetry": 0.17, "Vzz_axis": "along c (towards a neighbouring Sn)"}}, "mean_isomer_shift_mm_per_s": 1.95}, "structure": {"cell": {"a": 18.003, "b": 4.577, "c": 8.73, "beta": 118.93}, "sites": [["Ca", "4i", 0.1378, 0, 0.2172], ["Mg", "4i", 0.0479, 0, 0.7023], ["Mg", "4i", 0.3149, 0, 0.088], ["Mg", "4i", 0.3987, 0, 0.4832], ["Sn", "4i", 0.2139, 0, 0.7065], ["Sn", "4i", 0.4895, 0, 0.153]], "relaxed_in": "r²SCAN", "starting_structure": "a calculated one from the Alexandria database"}, "ground_state": {"method": "r²SCAN", "program": "dft", "energy_above_hull_meV_per_atom": 105, "magnetic_order": "none"}, "notes_on_the_results": {"notes": ["At Sn1, a coarser mesh of k-points changes the quadrupole splitting by 0.03 mm/s.", "By Löwdin's projections, Sn1's valence shell holds 1.67 s and 4.14 p electrons, of which the p orbital along the axis of Vzz holds 1.36 electrons, and the two across it 1.39 each on average; Sn2's valence shell holds 1.59 s and 3.89 p electrons, of which the p orbital along the axis of Vzz holds 1.09 electrons, and the two across it 1.40 each on average. These counts move charge from anions to cations, so they compare only between sites with like neighbours, and to about 0.03 electron. In our tests such counts followed large changes of a gradient, but not always those of about 10%. In a few test crystals an s electron was worth about +3.6 mm/s of shift, and a p electron −0.4."]}, "run_times": {"this_property": ["r²SCAN single point with electric field gradients, 2 runs (12 atoms): 6 s (288 k-points) and 33 s (648 k-points) on 16 vCPUs.", "r²SCAN single point (12 atoms, 288 k-points): 11 s on 16 vCPUs (AMD EPYC).", "Together these used 13 vCPU-minutes."]}}